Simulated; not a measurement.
{"formula": "CsRb2KAu4", "space_group": "R-3m", "property": "refractive index and optical absorption", "method": {"name": "r²SCAN with spin–orbit coupling, by independent particles, with the shift that would give HSE06's gap without the coupling, and without excitons, local fields or phonons", "program": "dft", "known_error": "In our tests it missed 15 measured gaps of compounds of Tl, Pb or Bi by 0.4 eV on average, mostly too low, and eight refractive indices were 4% too high."}, "notes": ["Each transition is smeared by 0.1 eV, which limits how well an onset is placed.", "The remaining notes are on the crystal's structure and ground state.", "In an intermetallic compound, boride, carbide or silicide of a transition metal, the gap in r²SCAN can be too wide as well as too narrow."], "structure": {"cell": {"a": 5.797, "c": 28.512}, "sites": [["Cs", "3a", 0, 0, 0], ["Rb", "6c", 0, 0, 0.2495], ["K", "3b", 0, 0, 0.5], ["Au", "6c", 0, 0, 0.1286], ["Au", "6c", 0, 0, 0.38]], "relaxed_in": "r²SCAN", "starting_structure": "a calculated one from the Alexandria database"}, "values": {"refractive_index_at_long_wavelengths": 2.61, "electronic_permittivity": 6.79, "refractive_index_at_589_nm": 3.31, "refractive_index_at_589_nm_by_polarisation": {"across c": 3.32, "along c": 3.29}, "birefringence_at_long_wavelengths": 0.007, "birefringence_at_589_nm": 0.023, "abbe_number": null, "onset_of_direct_absorption_at_1_per_μm_eV": 1.49, "onset_above_band_gap_eV": 1.15, "onset_of_direct_absorption_at_10_per_μm_eV": 2.04, "direct_absorption_at_589_nm_per_μm": 12, "efficiency_of_an_ideal_solar_cell_0.5_μm_thick_by_direct_absorption_percent": 2.7}, "ground_state": {"method": "r²SCAN", "program": "dft", "energy_above_hull_meV_per_atom": 30, "magnetic_order": "none"}, "notes_on_the_results": {"notes": ["Every transition is moved down by 0.10 eV, which without the coupling would make the least direct gap 1.72 eV, as in HSE06. The coupling narrows r²SCAN's least direct gap by 0.48 eV, to 1.34 eV, which the shift makes 1.24 eV. It narrows r²SCAN's band gap by 0.04 eV, and the same change turns the 0.38 eV in HSE06 into 0.34 eV.", "Up to 8 eV, the mean ε₂, smoothed by 0.1 eV, has a peak of 10 at 3.3 eV.", "Light of 589 nm lies above the direct gap, so the index there is the real part of a complex one, which we haven't tested and which can change fast with the wavelength. The mean index doesn't rise from 656 nm to 486, where it is 3.27 and 3.21, so it has no Abbe number.", "Sunlight (AM1.5G) offers 68.0 mA/cm² above the band gap of 0.34 eV, of which a film 500 nm thick on a mirror, with no reflection at its front, absorbs 31.5 by direct transitions. With only the radiative loss of a perfect absorber with that gap, a film's efficiency would be 2.7%. With so indirect a gap a real film also absorbs with a phonon's help, as silicon does, and could be far more efficient.", "Without the coupling, by the same functional and shift, absorption would reach 1 per μm at 1.74 eV, which is 1.36 eV above its band gap of 0.38 eV; at 589 nm the absorption would be 8.7 per μm and the index 3.31; a film's efficiency would be 2.2%.", "The onsets share the error of HSE06's gap. In our tests on 27 semiconductors to which it gave under 1 eV, HSE06 missed the measured gap by 0.2 eV on average."]}, "run_times": {"this_property": ["r²SCAN single point (8 atoms, 32 k-points): 12 s on 4 vCPUs (Intel Xeon).", "HSE06 single point (8 atoms, 64 k-points): 17 s on 16 vCPUs (Intel Xeon).", "r²SCAN+SOC single point with band energies (8 atoms, 64 k-points, with a search for the band edges over many further k-points): 14 s on 16 vCPUs (Intel Xeon).", "r²SCAN+SOC single point with independent-particle optics (8 atoms, 196 k-points, 5,292-point k-mesh for the optics, 208 bands): 11 min on 16 vCPUs (Intel Xeon).", "r²SCAN single point with independent-particle optics (8 atoms, 196 k-points, 5,292-point k-mesh for the optics, 104 bands): 44 s on 16 vCPUs (Intel Xeon).", "r²SCAN single point with independent-particle optics (8 atoms, 108 k-points, 104 bands, k·p interpolation between the k-points): 93 s on 4 vCPUs (Intel Xeon).", "Together these used 3.3 vCPU-hours."]}}